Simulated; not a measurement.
{"formula": "Ga3AlN4", "space_group": "Pm", "property": "large polarons", "method": {"name": "r²SCAN, by Fröhlich's model and Feynman's solution of it, from the band masses, the Born charges and the vibrations at Γ", "program": "dft", "known_error": "In our tests on six simple semiconductors and halides, the electrons' coupling lay within 20% of the value that follows from measurements in five (listed by Devreese, arXiv:cond-mat/0004497) and was half of it in CuCl (whose measured phonon we took from memory), and holes, edges of d or f bands and compounds of Pb, Bi or Po weren't tested."}, "notes": ["Masses are in electron masses, at the polar phonons' energy from each band edge, and α is the Fröhlich coupling. The model leaves out short-range forces, which can trap a carrier whatever its α.", "The remaining notes are on the crystal's structure and ground state.", "The gap in r²SCAN is typically 20 to 30% too narrow, by our tests."], "values": {"electron_frohlich_coupling": 0.518, "electron_polaron_binding_meV": 50, "electron_polaron_mass_m_e": 0.25, "hole_frohlich_coupling": 1.41, "hole_polaron_binding_meV": 137, "hole_polaron_mass_m_e": 2.1, "mean_longitudinal_polar_phonon_meV": 95}, "structure": {"cell": {"a": 5.139, "b": 3.163, "c": 5.477, "beta": 90.04}, "sites": [["Ga", "1a", 0, 0, 0], ["Ga", "1a", 0.4993, 0, 0.6653], ["Ga", "1b", 0.0001, 0.5, 0.4964], ["Al", "1b", 0.4987, 0.5, 0.1642], ["N", "1a", 0.3819, 0, 0.0055], ["N", "1a", 0.879, 0, 0.6653], ["N", "1b", 0.3798, 0.5, 0.4909], ["N", "1b", 0.8675, 0.5, 0.1642]], "relaxed_in": "r²SCAN", "starting_structure": "a calculated one from the Materials Project"}, "ground_state": {"method": "r²SCAN", "program": "dft", "energy_above_hull_meV_per_atom": 4, "magnetic_order": "none"}, "notes_on_the_results": {"notes": ["ε∞ is 5.07 and ε₀ is 9.40, and 1/ε∞ − 1/ε₀, as a mean over directions, is 0.0908. The longitudinal polar modes that screen most lie at about 98 meV.", "Electrons, at Γ: the conductivity mass is 0.23, and α uses ⟨√m⟩² = 0.23. Summed over the polar modes, α is 0.52, and with a mean phonon of 95 meV the length √(ħ/2mω) is 13.3 Å. The polaron is bound by 49.7 meV, and its mass is 0.25.", "Holes, at Γ: the conductivity mass is 1.6, and α uses ⟨√m⟩² = 1.7, over 2 bands. Summed over the polar modes, α is 1.41, and with a mean phonon of 95 meV the length √(ħ/2mω) is 4.9 Å. That is only a few atomic spacings, so the model's values are rough. The polaron is bound by 137 meV, and its mass is 2.1. By direction and band, the masses run from about 0.70 to 2.5 or more, so one mass stands for them only roughly.", "The remaining notes are on the crystal's structure and ground state.", "An estimate puts this formula's other structure higher. It rests on a stored DFT result in the DFT code's r²SCAN."]}, "run_times": {"this_property": ["r²SCAN DFPT Γ-point phonons, permittivity and Born charges with their ground state (8 atoms, 168 k-points, 672-point k-mesh for the field's response in a reduced basis): 2.2 min on 16 vCPUs (AMD EPYC).", "r²SCAN single point with band energies (8 atoms, 90 k-points, bands at 105 k-points): 7 s on 4 vCPUs (AMD EPYC).", "Together these used 36 vCPU-minutes."]}}